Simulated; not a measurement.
{"formula": "Ca3Cu2Zn2As4", "space_group": "P-3m1", "property": "Seebeck coefficient against doping and temperature", "of": {"carriers": "holes"}, "method": {"name": "Boltzmann equation at a constant relaxation time, on HSE06's bands with spin–orbit coupling, as our own script fitted them to its levels and r²SCAN's", "program": "The DFT code and BoltzTraP2 26.3.1", "known_error": "In our tests on 16 doped crystals with gaps under 1 eV in r²SCAN, it missed 66 measured coefficients by 20 μV/K in the median, and nine in ten by under 70. Our checks add no k-points between the lines that a note describes, so a value can occasionally be off by several times what they show, above all where many bands cross near an edge, as in a supercell."}, "notes": ["The undoped values hang on the gap, and the coefficient above all on the assumption that electrons and holes have the same relaxation time. At 300 K they hold only for a perfect crystal, since a real one's defects can outnumber so few carriers.", "Each mass is that of one parabolic band with as many holes and the same conductivity or Seebeck coefficient. Those are of the holes alone, and count the undoped crystal's own among them.", "While one sign of carrier conducts, the coefficient depends on how the relaxation time changes with energy, and not on its length. The second set of values has scattering in proportion to the density of states, which in doped crystals missed measurements by more, nearly always falling short, and sometimes had the wrong sign.", "Doping only moves the Fermi level in the static crystal's bands, which is crude at 10²¹ per cm³. Phonon drag and polarons are left out, and whether the crystal can be so doped or so heated isn't calculated."], "caution": "Some of these results are doubtful; see the notes after them.", "values": {"net_doping_per_cm3": [1e+18, 1e+19, 1e+20, 1e+21], "seebeck_coefficient_microvolt_per_K": {"300 K": [334, 166, 64, null], "600 K": [447, 268, 111, null], "900 K": [196, 308, 148, null]}, "seebeck_coefficient_with_scattering_by_density_of_states_microvolt_per_K": {"300 K": [254, 92, 44, null], "600 K": [369, 189, 79, null], "900 K": [339, 251, 107, null]}, "seebeck_coefficient_by_axis_microvolt_per_K": {"a": {"300 K": [334, 167, 65, null], "600 K": [449, 270, 112, null], "900 K": [211, 310, 149, null]}, "c": {"300 K": [314, 137, 20, null], "600 K": [383, 213, 53, null], "900 K": [-175, 206, 89, null]}}, "conductivity_over_relaxation_time_1e18_per_ohm_m_s": {"300 K": [0.13, 1.1, 9.3, null], "600 K": [0.11, 1.0, 9.1, null], "900 K": [0.28, 0.99, 8.8, null]}, "conductivity_over_relaxation_time_by_axis_1e18_per_ohm_m_s": {"a": {"300 K": [0.18, 1.6, 14, null], "600 K": [0.15, 1.5, 13, null], "900 K": [0.41, 1.4, 13, null]}, "c": {"300 K": [0.017, 0.14, 0.57, null], "600 K": [0.011, 0.095, 0.49, null], "900 K": [0.034, 0.074, 0.43, null]}}, "undoped_seebeck_coefficient_microvolt_per_K": {"300 K": 208, "600 K": 127, "900 K": 91}, "undoped_seebeck_coefficient_with_scattering_by_density_of_states_microvolt_per_K": {"300 K": 801, "600 K": 461, "900 K": 337}, "undoped_seebeck_coefficient_by_axis_microvolt_per_K": {"a": {"300 K": 208, "600 K": 145, "900 K": 110}, "c": {"300 K": 219, "600 K": -218, "900 K": -302}}, "undoped_conductivity_over_relaxation_time_1e18_per_ohm_m_s": {"300 K": 1.5e-05, "600 K": 0.018, "900 K": 0.25}, "undoped_conductivity_over_relaxation_time_by_axis_1e18_per_ohm_m_s": {"a": {"300 K": 2.2e-05, "600 K": 0.025, "900 K": 0.36}, "c": {"300 K": 1.9e-06, "600 K": 0.0026, "900 K": 0.036}}, "undoped_carriers_of_each_sign_per_cm3": {"300 K": 73000000000000.0, "600 K": 1.1e+17, "900 K": 1.7e+18}, "fermi_level_below_the_valence_band_top_eV": {"300 K": [-0.03, 0.04, 0.19, null], "600 K": [-0.13, -0.01, 0.18, null], "900 K": [-0.2, -0.07, 0.16, null]}, "conductivity_mass_in_electron_masses": {"300 K": [0.22, 0.25, 0.3, null], "600 K": [0.27, 0.28, 0.31, null], "900 K": [0.29, 0.3, 0.32, null]}, "seebeck_mass_in_electron_masses": {"300 K": [0.29, 0.33, 0.47, null], "600 K": [0.38, 0.39, 0.44, null], "900 K": [0.41, 0.41, 0.43, null]}, "highest_power_factor_over_relaxation_time_1e10_W_per_m_K2_s": {"300 K": 4.1, "600 K": 12, "900 K": 19}, "doping_at_that_power_factor_per_cm3": {"300 K": 6e+19, "600 K": 7e+19, "900 K": 1e+20}, "seebeck_coefficient_at_that_power_factor_microvolt_per_K": {"300 K": 83, "600 K": 133, "900 K": 148}, "with_a_coefficient_of_at_least_100_microvolt_per_K": {"highest_power_factor_over_relaxation_time_1e10_W_per_m_K2_s": {"300 K": 4.0}, "doping_at_that_power_factor_per_cm3": {"300 K": 4e+19}, "seebeck_coefficient_at_that_power_factor_microvolt_per_K": {"300 K": 101}}, "gap_of_these_bands_eV": 0.61}, "structure": {"cell": {"a": 4.155, "c": 14.911}, "sites": [["Ca", "1a", 0, 0, 0], ["Ca", "2c", 0, 0, 0.2661], ["Cu", "2d", "1/3", "2/3", 0.1347], ["Zn", "2d", "1/3", "2/3", 0.5616], ["As", "2d", "1/3", "2/3", 0.3876], ["As", "2d", "1/3", "2/3", 0.8669]], "relaxed_in": "r²SCAN", "starting_structure": "a calculated one from the Open Quantum Materials Database"}, "ground_state": {"method": "r²SCAN", "program": "dft", "energy_above_hull_meV_per_atom": 0, "magnetic_order": "none"}, "notes_on_the_results": {"notes": ["The bands are r²SCAN's, corrected by a fit to HSE06's own levels at 37 k-points. Near the edges the fit misses a point that is left out of it by about 4 meV, on average.", "The bands have a gap of 0.61 eV, against a gap of 0.17 eV in r²SCAN with spin–orbit coupling.", "The sums count the calculated bands' states within 1.2 eV of the band edges, with BoltzTraP2's limit on the Fermi function's argument (fd._FD_XMAX) set to 60. For the second set, our script finds the mean squared velocity at each energy in bins of 0.005 meV, on up to eight randomly shifted k-meshes.", "BoltzTraP2 interpolated the bands from 1,565 k-points that symmetry leaves distinct, and misses further points near the edges by about 1 meV. The crystal's lattice planes lie up to 14.9 Å apart, so each k-point near a band edge was put on a line of 16 across the zone, at right angles to those planes. As a check, the sums were repeated with lines of half as many, and with a Fourier series that is smoother from one line to the next, each time with other random shifts. That changes the given tables of Seebeck coefficients and conductivities by 2% or less, with a coefficient's size taken as at least 86 μV/K and at most 500.", "The undoped crystal's own electrons and holes change the coefficient by 10 μV/K or more up to 10¹⁸ per cm³ at 600 K and up to 10¹⁹ at 900 K, and the second set's often at heavier doping and lower temperature too. Those values hang on the gap, and on giving electrons and holes the same relaxation time.", "A null Seebeck coefficient at one doping is where the Fermi level would lie over 0.5 eV beyond the gap, which wasn't calculated.", "The values without an axis are for grains of all orientations side by side. It can conduct under 5% as well along c as it does at best, so the coefficient there is of little use, and a few carriers of the other sign can set it.", "The highest power factor is sought among the dopings of 10¹⁷ to 10²¹ per cm³ that give the coefficient the carriers' own sign, and leave the Fermi level within 0.5 eV of the gap. At 300 K its coefficient is under 100 μV/K in size, so the carriers' own conduction of heat would leave a poor thermoelectric.", "The remaining notes are on the crystal's structure and ground state.", "In r²SCAN, a gap as narrow as this crystal's is often half the real one, or less."]}, "run_times": {"this_property": ["r²SCAN+SOC single point with band energies, 8 runs (11 atoms, 98 k-points): from 10 s (bands at 7 k-points) to 29 s (bands at 98 k-points) on 16 vCPUs (AMD EPYC), summing to 2.4 min.", "Gaussian-process model of a hybrid's correction to the bands, 3 runs: 1 s each on 4 vCPUs (AMD EPYC), summing to 3 s.", "HSE06+SOC single point with band energies, 4 runs (11 atoms, 36 k-points, light settings): from 83 s (bands at 6 k-points) to 5.1 min (bands at 9 k-points) on 32 vCPUs, summing to 9.5 min.", "r²SCAN+SOC single point with band energies, 13 runs (11 atoms, 98 k-points): from 38 s to 3.2 min (both of those: bands at 99 k-points) on 16 vCPUs (Intel Xeon), summing to 18 min.", "BoltzTraP2, band interpolation and Boltzmann transport, 3 runs (11 atoms): from 38 s (9 bands, 793 irreducible k-points) to 69 s (10 bands, 1,565 irreducible k-points) on 4 vCPUs (AMD EPYC), summing to 2.6 min.", "Together these used 11 vCPU-hours."]}}